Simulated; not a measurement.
{"formula": "CsFe(SO4)2", "space_group": "P-3", "property": "magnetocrystalline anisotropy and orbital moments", "method": {"name": "r²SCAN with spin–orbit coupling, in the projected form, by second variation", "program": "dft", "known_error": "On insulators with first-row d³ or high-spin d⁵ ions in our tests, it missed the measured anisotropy by up to 0.35 meV per magnetic atom. On eight of those in the DFT code, second variation missed by up to 0.13 meV, which was half of that crystal's measured value, and gave the wrong sign for one with a tiny anisotropy. r²SCAN has no unique form for spins that can tilt. On 60 random magnets with small cells, in the DFT code but with older PAW data and coarser k-meshes, the spin–orbit part in its multicollinear form, which we trust less, differed from the projected form's by a median of 21%, and had the other sign for 6. In the projected form, second variation came within 10% of self-consistent runs for 56 of the 58 of those that had both."}, "notes": ["These values belong to the calculated collinear order, which may well not be the real one, and another order would have others.", "The anisotropy is for 0 K, and includes the dipolar energy. We haven't tested the orbital moments against measurements.", "An element's sites are numbered as they come in the structure.", "The remaining notes are on the crystal's structure and ground state.", "In our tests on oxides, the gap in r²SCAN with a U missed measured ones by 0.5 eV on average, and was about as often too wide as too narrow.", "r²SCAN+U can choose the wrong magnetic order, or give one to a crystal that really has none."], "structure": {"cell": {"a": 4.914, "c": 8.817}, "sites": [["Cs", "1a", 0, 0, 0], ["Fe", "1b", 0, 0, 0.5], ["S", "2d", "1/3", "2/3", 0.3095], ["O", "2d", "1/3", "2/3", 0.1446], ["O", "6g", 0.0753, 0.3609, 0.3661]], "relaxed_in": "r²SCAN+U (U = 2.5 eV on Fe)", "starting_structure": "a calculated one from the Materials Project"}, "values": {"anisotropy_constant_MJ_per_m3": 0.048, "anisotropy_energy_meV_per_magnetic_atom": 0.056, "easy_axis": "[1 0.02 0.02]", "hard_axis": "[−0.28 −0.42 1]", "direction_is_clear_of_the_known_error": false, "orbital_moments_μB": {"spins along [1 0.02 0.02]": {"Fe": 0.015}, "spins along [0.48 1 0.10]": {"Fe": 0.015}}}, "ground_state": {"method": "r²SCAN+U", "program": "dft", "energy_above_hull_meV_per_atom": 0, "magnetic_order": "antiferromagnetic"}, "notes_on_the_results": {"notes": ["In the calculated order, spins are opposed in 2/3 of the Fe–Fe pairs at 4.91 Å. The real crystal's pattern can be another.", "Spin–orbit coupling is added to the collinear state by second variation. In r²SCAN the spin moments within atomic spheres are Fe ±4.00, O2 ±0.07 μB. This calculation leaves out the U, so its moments and gap differ from the ground state's. Without spin–orbit coupling, and on a rough k-mesh, the gap is about 2.1 eV.", "The easiest direction comes out as [1 0.02 0.02]. Spins along [0.48 1 0.10] cost 0.056 meV per magnetic atom more, and along [−0.28 −0.42 1], the hardest, 0.076. The barrier between the first two is K = 0.048 MJ/m³. In our tests on insulators semilocal functionals have missed by as much as this K, so which direction is easiest is in some doubt. The order has less symmetry than the crystal, and this is for the domain whose spins are reversed by the shortest step along [110] and kept by that along a.", "In meV per magnetic atom, the energy along [0.48 1 0.10] less that along [1 0.02 0.02] is made of +0.006 from spin–orbit coupling in second variation and +0.049 from the dipolar fields between the atoms (without a sample's shape). Half the change in each element's spin–orbit energy is Cs +0.000, Fe +0.005, S +0.000, O +0.001. That splits what two elements cause together equally between them, and would add up to the first part if second order were exact.", "Orbital moments are means over a site's atoms, projected on orthogonalised (Löwdin) atomic orbitals, in second variation, and positive where parallel to the atom's spin.", "The dipolar part is summed over the spin density of the run without spin–orbit coupling. It leaves out each atom's field on itself, taking an atom to be all the points that lie nearest to it.", "In its projected form, r²SCAN sees the spin density only along the direction that is being tested, so a tilt of the spins away from that direction has no exchange field.", "The finest k-mesh has 360 points, with a smearing of 0.05 eV. The directions are compared by their free energies at that smearing. The PAW data and the cutoff, of 594 eV, are the defaults of the DFT code."]}, "run_times": {"this_property": ["r²SCAN single point (24 atoms, 45 k-points, spin-polarised): 46 s on 4 vCPUs (Intel Xeon).", "NumPy and SciPy, dipolar sum over the spin density: 20 s on 4 vCPUs (Intel Xeon).", "r²SCAN single point with force-theorem magnetic anisotropy, continued from the converged state (24 atoms, 45 k-points, 360-point k-mesh for the non-self-consistent bands, spin-polarised): 13 min on 4 vCPUs (Intel Xeon).", "Together these used 58 vCPU-minutes."]}}